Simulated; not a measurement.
{"formula": "BaAg2SiTe2Se2", "space_group": "C2", "property": "spin–orbit splittings at the band edges", "method": {"name": "r²SCAN with spin–orbit coupling", "program": "dft", "known_error": "In our tests on 11 semiconductors with no atom heavier than tellurium, r²SCAN's split-off energies were typically 5% under the measured ones (in Carrier and Wei, arXiv:cond-mat/0403409), while its gaps are usually too narrow, and its spin splittings have had only one test against measurement (Sakano et al., arXiv:1205.3005)."}, "notes": ["The bands, and so the gap, were made self-consistent with spin–orbit coupling, with no atom moved.", "Coordinates of k are in the reciprocal axes of the conventional cell.", "The remaining notes are on the crystal's structure and ground state.", "r²SCAN+rVV10 puts Cu's and Ag's filled d levels too high, so such a compound's gap is typically 0.6 to 1.1 eV too narrow, and can close."], "caution": "Some of these results are doubtful; see the notes after them.", "values": {"r²SCAN_gap_without_the_coupling_eV": 0.43, "r²SCAN_gap_with_the_coupling_eV": 0.44, "valence_top_at": "near k = (0.99, 0, 0.01)", "conduction_bottom_at": "near k = (1.01, 0, −0.02)", "valence_spin_splitting_meV": 1, "valence_spin_splitting_coefficient_α_eV_Å": 0.15, "conduction_spin_splitting_meV": 6, "conduction_spin_splitting_coefficient_α_eV_Å": 0.25}, "structure": {"cell": {"a": 11.036, "b": 7.251, "c": 7.378, "beta": 129.51}, "sites": [["Ag", "4c", 0.3192, 0, 0.3288], ["Ba", "2a", 0, 0.5458, 0], ["Si", "2b", 0, 0.9885, 0.5], ["Te", "4c", 0.1451, 0.1965, 0.8532], ["Se", "4c", 0.1677, 0.8161, 0.4886]], "relaxed_in": "r²SCAN+rVV10", "starting_structure": "a calculated one from the Open Quantum Materials Database"}, "ground_state": {"method": "r²SCAN+rVV10", "program": "dft", "energy_above_hull_meV_per_atom": 47, "magnetic_order": "none"}, "notes_on_the_results": {"notes": ["r²SCAN's gap with the coupling, 0.44 eV, is well under HSE06's with spin–orbit coupling, 0.82, which can make the spin splittings many times too large.", "Without the coupling, neither edge is a threefold level that lies clear of the other bands, so no split-off energy is given.", "Spins at the valence edge: the band's two branches lie within 1 meV of each other. Near the zone-boundary point k = (1, 0, 0) they part by 2αk, with a linear coefficient α of 0.15 eV Å roughly along [2 0 3] and next to nothing across it. The spins keep mostly to one axis, along [1 0 1]. Their component along it makes up 96% of their squared length, with each direction of k weighted by its splitting squared. Rashba's pattern makes up 1% of the spins' squared length, with the same weights.", "Spins at the conduction edge: the band's two branches lie 6.0 meV apart. The edge lies 0.014 Å⁻¹ from the zone-boundary point k = (1, 0, 0), where time reversal makes them meet, and 1.5 meV lower than the band there. Near that point they part by 2αk, with a linear coefficient α of 0.25 eV Å roughly along [1 0 2], 0.08 roughly along [3 0 −1], and next to nothing at right angles to both. The spins mix Rashba's pattern with Dresselhaus's. Their component along any one axis makes up at most 90% of their squared length, with each direction of k weighted by its splitting squared. Rashba's pattern makes up 55% of the spins' squared length, with the same weights.", "The remaining notes are on the crystal's structure and ground state.", "The crystal's relaxation moved far from the starting structure."]}, "run_times": {"this_property": ["r²SCAN single point, 2 runs (8 atoms): 6 s (45 k-points) and 55 s (180 k-points) on 4 vCPUs.", "r²SCAN single point with band energies (8 atoms, 105 k-points, bands at 150 k-points): 21 s on 16 vCPUs (Intel Xeon).", "r²SCAN single point with band energies (8 atoms, 105 k-points, bands at 5 k-points): 18 s on 4 vCPUs (Intel Xeon).", "r²SCAN+SOC single point with band energies (8 atoms, 4×4×4 k-mesh, with a search for the band edges over many further k-points): 38 s on 16 vCPUs (AMD EPYC).", "Together these used 21 vCPU-minutes."]}}